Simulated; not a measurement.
{"formula": "Mg6RhSb2", "space_group": "P-62m", "property": "Mössbauer parameters", "of": {"nucleus": "121Sb"}, "method": {"name": "r²SCAN", "program": "dft", "known_error": "In our tests its isomer shifts missed 16 measured ones by 0.5 mm/s on average, and its quadrupole couplings missed 83 measured ones of various elements, three of them Sb's, by 10% in the median."}, "notes": ["The parameters are for atoms at rest. Velocities are for the γ ray of 37.13 keV. The coupling is eQVzz, for the ground level's tabulated quadrupole moment Q of −543 mb (Stone, IAEA, INDC(NDS)-0833, 2021).", "The isomer shift is against InSb, from the density at the nucleus by a straight line that is fitted to the measured shifts of 16 sites. In our tests that line put InSb itself at +0.47 mm/s, and not at zero. How well it ranks similar crystals hasn't been tested.", "Spin–orbit coupling is left out, which can move the gradients at and beside Sb. In our tests it moved some heavy elements' by next to nothing, and Bi's in Bi₂Se₃ by over half."], "caution": "Some of these results are doubtful; see the notes after them.", "values": {"sites": {"Sb": {"isomer_shift_mm_per_s": 0.54, "quadrupole_coupling_mm_per_s": 1.76, "Vzz_1e21_V_per_m2": -4.01, "asymmetry": 0, "Vzz_axis": "along c"}}}, "structure": {"cell": {"a": 7.345, "c": 4.178}, "sites": [["Mg", "3f", 0.3729, 0, 0], ["Mg", "3g", 0.7657, 0, 0.5], ["Rh", "1a", 0, 0, 0], ["Sb", "2d", "1/3", "2/3", 0.5]], "relaxed_in": "r²SCAN", "starting_structure": "a calculated one from the Alexandria database"}, "ground_state": {"method": "r²SCAN", "program": "dft", "energy_above_hull_meV_per_atom": 56, "magnetic_order": "none"}, "notes_on_the_results": {"notes": ["At Sb, a coarser mesh of k-points changes the quadrupole coupling by 0.20 mm/s.", "By Löwdin's projections, Sb's valence shell holds 1.86 s and 4.83 p electrons, of which the p orbital along the axis of Vzz holds 1.64 electrons, and the two across it 1.60 each on average. These counts move charge from anions to cations, so they compare only between sites with like neighbours, and to about 0.03 electron. In our tests an imbalance of under 0.2 electron followed the gradient poorly. In a few test crystals an s electron was worth about −19 mm/s of shift, and a p electron +1."]}, "run_times": {"this_property": ["r²SCAN single point with electric field gradients (9 atoms, 2,420 k-points): 13 s on 16 vCPUs (AMD EPYC).", "r²SCAN single point with electric field gradients (9 atoms, 1,215 k-points): 24 s on 4 vCPUs (AMD EPYC).", "r²SCAN single point (9 atoms, 588 k-points): 28 s on 4 vCPUs (AMD EPYC).", "Together these used 6.9 vCPU-minutes."]}}